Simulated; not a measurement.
{"formula": "NaBiMgS3", "space_group": "P2_1/m", "property": "effective masses", "method": {"name": "r²SCAN without spin–orbit coupling or phonons, as the bare bands' conductivity masses, averaged over each edge's carriers at 300 K", "program": "The DFT code and BoltzTraP2 26.3.1", "known_error": "Without spin–orbit coupling, masses in compounds of Tl, Pb, Bi, Po or At can be far off, and in our tests on two lead chalcogenides were about four times the measured ones or more."}, "notes": ["A carrier's mass is the harmonic mean over directions.", "The distance to the next band is the least at one k-point, among the states within 0.1 eV of the edge.", "Spin–orbit coupling on its heavy atoms can change the masses markedly.", "Coordinates of k are in the reciprocal axes of the conventional cell.", "The remaining notes are on the crystal's structure and ground state.", "Without spin–orbit coupling, the gap in r²SCAN of a compound of Pb, Bi or Po can be far wider than the real one, as it is in PbTe and Bi₂Te₃.", "With spin–orbit coupling a gap in r²SCAN is usually too narrow, so it needn't be nearer the real one than the gap without."], "structure": {"cell": {"a": 6.8, "b": 3.913, "c": 9.718, "beta": 90.59}, "sites": [["Na", "2e", 0.0831, 0.25, 0.181], ["Bi", "2e", 0.4075, 0.25, 0.8254], ["Mg", "2e", 0.7541, 0.25, 0.4962], ["S", "2e", 0.0929, 0.25, 0.6429], ["S", "2e", 0.4215, 0.25, 0.3528], ["S", "2e", 0.7474, 0.25, 0.0057]], "relaxed_in": "r²SCAN", "starting_structure": "a calculated one from the Alexandria database"}, "values": {"electron_mass_mₑ": 0.39, "electron_masses_by_direction_mₑ": {"along b": 0.26, "at 17° from the normal to the ab plane": 0.3, "at 17° from a": 1.9}, "electron_density_of_states_mass_mₑ": 0.5, "effective_density_of_conduction_states_at_300_K_per_cm3": 8.8e+18, "conduction_bottom_at": "zone-boundary point k = (0, 0, 0.5)", "distance_to_the_next_conduction_band_eV": 0.17, "hole_mass_mₑ": 1.0, "hole_masses_by_direction_mₑ": {"at 19° from the normal to the ab plane": 0.43, "along b": 2.8, "at 19° from a": 3.4}, "hole_density_of_states_mass_mₑ": 2.3, "effective_density_of_valence_states_at_300_K_per_cm3": 8.8e+19, "valence_top_at": "zone-boundary point k = (0, 0, 0.5)", "distance_to_the_next_valence_band_eV": 0.21}, "ground_state": {"method": "r²SCAN", "program": "dft", "energy_above_hull_meV_per_atom": 34, "magnetic_order": "none"}, "run_times": {"this_property": ["r²SCAN single point with band energies, 6 runs (12 atoms, 36 k-points): from 9 s (bands at 64 k-points) to 18 s (bands at 320 k-points) on 16 vCPUs (Intel Xeon), summing to 83 s.", "r²SCAN single point with band energies (12 atoms, 36 k-points, bands at 1 k-point): 10 s on 4 vCPUs (Intel Xeon).", "BoltzTraP2, band interpolation and Boltzmann transport (12 atoms, 4 bands, 716 irreducible k-points): 23 s on 4 vCPUs (AMD EPYC).", "Together these used 24 vCPU-minutes."]}}